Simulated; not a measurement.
{"formula": "CsHgBr2F", "space_group": "P2_1/m", "property": "refractive index and optical absorption", "method": {"name": "r²SCAN+rVV10 by independent particles, moved to HSE06's gap, without excitons, local fields, phonons or spin–orbit coupling", "program": "dft", "known_error": "In our tests on 54 crystals with direct gaps over 1.2 eV, it missed the refractive index measured below the gap by 3% on average, while Abbe numbers were about a quarter too high, and absorption near the edge was often only half the measured."}, "notes": ["If p, d or f levels of Hg form a band edge, spin–orbit coupling mixes them, which can brighten a weak or forbidden transition, though not one that parity forbids, and can shrink the spread between polarisations.", "The onsets share the error of HSE06's gap. In our tests on 150 semiconductors to which it gave 1 to 4 eV, HSE06 missed the measured gap by 0.3 eV on average, and was up to about 1 eV too narrow in ionic ones.", "The remaining notes are on the crystal's structure and ground state.", "The gap of a halide in r²SCAN+rVV10 is typically 25 to 35% too narrow, by our tests."], "caution": "The crystal's structure or ground state is in some doubt; see the notes after the results.", "values": {"refractive_index_at_long_wavelengths": 1.88, "electronic_permittivity": 3.52, "refractive_index_at_589_nm": 1.94, "refractive_index_at_589_nm_by_polarisation": {"at 37° from c": 1.84, "at 51° from a": 1.98, "along b": 1.98}, "birefringence_at_long_wavelengths": 0.127, "birefringence_at_589_nm": 0.143, "abbe_number": 18, "onset_of_direct_absorption_at_1_per_μm_eV": 3.29, "onset_above_band_gap_eV": 0.08, "onset_of_direct_absorption_at_10_per_μm_eV": 3.94, "direct_absorption_at_589_nm_per_μm": 0, "efficiency_of_an_ideal_solar_cell_0.5_μm_thick_by_direct_absorption_percent": 2.2}, "structure": {"cell": {"a": 7.562, "b": 4.749, "c": 8.557, "beta": 103.81}, "sites": [["Cs", "2e", 0.1113, 0.25, 0.3225], ["Hg", "2e", 0.3911, 0.25, 0.7923], ["Br", "2e", 0.6141, 0.25, 0.3906], ["Br", "2e", 0.7143, 0.25, 0.9612], ["F", "2e", 0.1048, 0.25, 0.6988]], "relaxed_in": "r²SCAN+rVV10", "starting_structure": "a calculated one from the Alexandria database"}, "ground_state": {"method": "r²SCAN+rVV10", "program": "dft", "energy_above_hull_meV_per_atom": 10, "magnetic_order": "none"}, "notes_on_the_results": {"notes": ["Every transition is moved up by 0.78 eV, which makes the least direct gap 3.21 eV, as in HSE06. That is also its band gap.", "The transition across r²SCAN+rVV10's least direct gap, at Γ, is weak: its Kane energy 2|p|²/m is 0.80 eV, as a mean over polarisations. The first transition at that point whose mean Kane energy is 1 eV or more lies 0.60 eV higher.", "Some polarisation reaches 1 per μm at 3.22 eV, and at 3.91 eV all of them do, a spread of 0.69 eV. The first polarisation lies along c and the last perpendicular to the bc plane, 87° apart.", "Up to 10 eV, the mean ε₂, smoothed by 0.1 eV, has 5 peaks, of which the lowest in energy and the most prominent are 2.4 at 4.3 eV, 1.6 at 5.6 eV, 6.8 at 7.0 eV and 3.8 at 9.0 eV.", "The remaining notes are on the crystal's structure and ground state.", "The crystal's relaxation moved far from the starting structure.", "The crystal's strongest bonds, judged by their lengths, formed layers before its relaxation, and now form a three-dimensional network."]}, "run_times": {"this_property": ["HSE06 single point with band energies (10 atoms, 45 k-points, bands at 9 k-points): 18 s on 16 vCPUs (AMD EPYC).", "r²SCAN+rVV10 single point with independent-particle optics (10 atoms, 60 k-points, 30-point k-mesh for the optics, 103 bands, k·p interpolation between the k-points): 41 s on 4 vCPUs (Intel Xeon).", "r²SCAN+rVV10 single point with independent-particle optics (10 atoms, 60 k-points, 1 k-point for the optics, 20 empty bands): 24 s on 4 vCPUs (Intel Xeon).", "Together these used 9.1 vCPU-minutes."]}}